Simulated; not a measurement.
{"material": "perovskite SrTiO₃, as a (111) film clamped to the lattice of BaSnO₃", "wanted": "its permittivity, soft modes and gap, as a capacitor's dielectric", "series": ["perovskite SrTiO₃, as a (hkl) film clamped to the lattice of BaSnO₃: the film's plane changes", "perovskite SrTiO₃, as a (111) film clamped to the lattice of an electrode: the electrode changes"], "method": "Plane-wave PAW DFT in VASP 6.6.1 (a patched build, r10), at 0 K and without spin, in a neutral periodic cell, Sr₄Ti₄O₁₂. It has a cutoff of 600 eV, mostly the GW potentials, a correction for Pulay stress, and 16 k-points, moved a quarter of a step off Γ. The learned potential PET-MAD searched for distortions from 33 shaken starts, and PBEsol relaxed its lowest 3 minima and went on from the lowest. Each functional relaxed the atoms and the lattice itself, and went on downhill wherever a vibration at Γ was unstable, alone or with a strain, whose stiffness was taken from the learned potential. So only distortions with this cell's period were tried. The film is a bulk cell with no surfaces, which can stretch and shear out of its plane. Its strain is counted from the stress-free cell's lattice in the same functional, made cubic at its own volume, and is positive in tension. The electrode gives only its lattice, which is relaxed in that functional without spin. The misfit is between the two crystals' lattices, each averaged to its ideal phase's symmetry. Force constants are by central differences: along all 57 directions in PBEsol, and along the soft and polar ones (14 in r²SCAN+rVV10 and 15 in the LDA) in the others, with PBEsol's between the rest. Optical permittivities and Born charges are by perturbation theory, which VASP doesn't have for meta-GGAs. So each permittivity that is labelled r²SCAN+rVV10 has that functional's structure and forces, but PBEsol's optical part and Born charges on that structure. For fields of 1 MV/cm, the atoms are relaxed at fixed strain under the field's forces on their zero-field Born charges, with the symmetry that the field leaves. Gaps are on a finer mesh through Γ. A hybrid's is for the r²SCAN+rVV10 structure, as PBEsol's gap there plus the hybrid's change from it on a coarse mesh. The dielectric-dependent hybrid is PBE0 with its share of exact exchange set to 1 over PBEsol's mean optical permittivity there.", "definitions": "Permittivities are relative and at fixed strain, for one domain with classical ions at 0 K, and have no part from moving walls, hopping defects or carriers. a, b and c are the conventional axes of the ideal perovskite structure, as this cell deforms them. Where it shears them, values along a, b and c are along the three perpendicular directions that lie nearest to them. A mean is a third of the trace. A numerical range is for every force constant being 0.1 eV/Å² stiffer or softer, and a permittivity is given as over a value where a direction that carries a dipole is too flat to resolve. The permittivity between two fields is the change in electric displacement over the change in field, each applied to the relaxed cell. An axis's soft mode is the lowest transverse vibration that gives at least a tenth of the ions' permittivity along it, or else the one that gives most. Where several give about a tenth, a slight change in the forces can change which that is. Even with no strain, a film's plane can split equal vibrations, and so their share. A negative frequency is an imaginary one. A polar distortion is one that allows a polarisation which the ions on their ideal sites wouldn't, and may be only a dopant's off-centring. Shifts are from the nearest ideal sites, less the anions' mean shift. Their polarisation has no part from the electrons, and includes that of the atoms that move around a dopant or vacancy, which isn't ferroelectricity. Space groups hold within 0.012 Å, and coordinations are Hoppe's effective ones. A cell's framework is the bonds of the cations on Ti's sites, up to 1.3 times each one's mean length. The cell counts as its phase while it keeps most of the ideal framework's bonds, gains few others, and keeps roughly its shape, so it may be tilted, distorted, or rebuilt around a dopant.", "known_errors": ["Against measurements, where the first method is judged by marks that were set beforehand. In these checks alone, a cell with any polar distortion counts as having a 1/ε of 0, since none of the measured crystals is ferroelectric.", "1/ε of titanates and KTaO₃ at room temperature, in r²SCAN+rVV10, PBEsol and the LDA: 5 values are off by a mean 46%, 61% and 32%, or with signs −43%, −61% and −12% (mark 20%). That misses. Scored again afterwards, with each polar cell's own permittivity: 5 values are off by a mean 36%, 42% and 32%, or with signs −33%, −41% and −12%.", "1/ε of rutile, titanates and BaZrO₃ under 50 K, in r²SCAN+rVV10, PBEsol and the LDA: 6 values are off by a mean 32%, 49% and 31%, or with signs −27%, −49% and −2.7% (mark 20%). That misses.", "1/ε between undoped oxides or their axes, in r²SCAN+rVV10, PBEsol and the LDA: 20 changes are off by 23%, 24% and 26% of their mean size (mark 50%); the sign is right in 20, 20 and 20 of 20 (mark 80%). That passes. Scored again afterwards, with each polar cell's own permittivity: 20 changes are off by 24%, 26% and 26% of their mean size; the sign is right in 20, 19 and 20 of 20.", "Whether a crystal, alloy or strained film is ferroelectric when cold, in r²SCAN+rVV10, PBEsol and the LDA: it's right in 17, 15 and 17 of 19 (mark 80%). That passes.", "Anatase's soft mode under strain, with no measurement on strained rutile, in r²SCAN+rVV10, PBEsol and the LDA: 3 changes are off by 113%, 121% and 62% of their mean size (mark 50%); the sign is right in 3, 3 and 3 of 3 (mark 100%). That misses.", "SrTiO₃'s permittivity between ±1 MV/cm at room temperature, from a fit that is probably extrapolated, and which of two directions in rutile a field lowers more, in r²SCAN+rVV10, PBEsol and the LDA: 1 value is off by 39%, 54% and 17%, or with signs 39%, 54% and 17% (mark 30%); the sign is right in 1, 1 and 1 of 1 (mark 100%). That misses.", "Undoped oxides' soft modes at room temperature, in r²SCAN+rVV10, PBEsol and the LDA: 11 values are off by a mean 17%, 27% and 15%, or with signs −14%, −27% and −9% (mark 15%). That misses.", "Lattice constants from rutile to RuO₂, IrO₂ and SnO₂, in r²SCAN+rVV10, PBEsol and the LDA: 6 changes are off by 10%, 17% and 16% of their mean size (mark 20%); the sign is right in 6, 6 and 6 of 6 (mark 100%). That passes.", "Undoped oxides' lattice constants at room temperature, in r²SCAN+rVV10, PBEsol and the LDA: 12 values are off by a mean 0.2%, 0.3% and 1.2%, or with signs −0.2%, −0.3% and −1.2% (mark 0.5%). That passes.", "Undoped oxides' optical permittivity, which for the first method is PBEsol's on its structure, in r²SCAN+rVV10, PBEsol and the LDA: 7 values are off by a mean 15%, 16% and 15%, or with signs 15%, 16% and 15% (mark 10%). That misses.", "Undoped oxides' gaps, mostly optical ones, in HSE06, the dielectric-dependent hybrid, r²SCAN+rVV10, PBEsol and the LDA: 18 values are off by a mean 8%, 6%, 29%, 42% and 40%, or with signs −2.6%, 3.0%, −29%, −42% and −40% (mark 10%); 11 changes are off by 38%, 20%, 38%, 48% and 43% of their mean size (mark 50%); the sign is right in 10, 11, 10, 9 and 10 of 11 (mark 80%). That passes.", "Undoped SrTiO₃ is slightly ferroelectric here in r²SCAN+rVV10 and PBEsol, but not in the LDA, so a change that undoes this can raise its permittivity. The real crystal isn't polar even when cold, because of its ions' quantum motion, which is left out here.", "A ferroelectric cell's permittivity is that of one frozen domain. So a dopant or strain that makes it more polar can lower it here, and yet raise it at room temperature, by bringing the Curie point nearer. No such permittivity has a check against measurements.", "A finer k-mesh moved a soft mode's force constant by up to 0.1 eV/Å² in rutile, anatase and SrTiO₃, which is about 3% of a permittivity of 100, and 30% of one of 1,000. Equivalent axes can differ by as much. Four cases were repeated whole on finer meshes, which moved their gaps by under 1%.", "In the first 63 repeats in Quantum ESPRESSO, with other potentials, PBEsol's 1/ε differed by a median 3%. Soft crystals differed more: KTaO₃'s permittivity was about 330 here and 2,500 there, and BaO's 109 and 75.", "The learned potential slightly favours polar forms. Of the first 135 cells that were searched again from another seed, two ended lower, by 1 and 4 meV per formula unit. "], "doubts": ["Some of these results are doubtful; see the notes after them."], "static_permittivity_normal_to_the_film": {"r²SCAN+rVV10": 32.6, "PBEsol": 32.9, "LDA": 36.1}, "static_permittivity_along_a_b_c": {"r²SCAN+rVV10": [34.0, 51.2, 51.2], "PBEsol": [34.0, 46.4, 46.4], "LDA": [36.6, 58.5, 58.5]}, "mean_static_permittivity": {"r²SCAN+rVV10": 45.4, "PBEsol": 42.3, "LDA": 51.2}, "principal_static_permittivities": {"r²SCAN+rVV10": [25.5, 35.4, 75.4], "PBEsol": [23.7, 36.1, 67.0], "LDA": [29.1, 38.3, 86.2]}, "optical_permittivity_along_a_b_c": {"PBEsol on the r²SCAN+rVV10 structure": [5.25, 5.36, 5.36], "PBEsol": [5.2, 5.3, 5.3], "LDA": [5.36, 5.54, 5.54]}, "normal to the film": {"static_permittivity's_numerical_range": {"r²SCAN+rVV10": [32.0, 33.2], "PBEsol": [32.2, 33.9], "LDA": [35.4, 36.9]}, "permittivity_between_fields_of_±1_MV_per_cm": {"r²SCAN+rVV10": 32.6, "PBEsol": 33.0, "LDA": 36.1}, "polarisation_gained_in_each_field_uC_per_cm2": {"r²SCAN+rVV10": [2.79, 2.82], "PBEsol": [2.82, 2.85], "LDA": [3.07, 3.14]}, "energy_stored_in_each_field_J_per_cm3": {"r²SCAN+rVV10": [1.4, 1.4], "PBEsol": [1.41, 1.43], "LDA": [1.52, 1.57]}}, "soft_mode_along_a_b_c_per_cm": {"r²SCAN+rVV10": [124, 74, 74], "PBEsol": [121, 82, 82], "LDA": [126, 78, 78]}, "its_share_of_the_ions'_permittivity": {"r²SCAN+rVV10": [0.33, 0.23, 0.23], "PBEsol": [0.34, 0.22, 0.22], "LDA": [0.29, 0.26, 0.26]}, "the_cell's_lowest_and_highest_optical_vibration_per_cm": {"PBEsol": [62, 772]}, "gap_eV": {"r²SCAN+rVV10": 2.85, "PBEsol": 2.57, "LDA": 2.33, "HSE06": 3.98, "dielectric-dependent hybrid": 4.17}, "dielectric-dependent_hybrid's_share_of_exact_exchange": 0.188, "space_group": {"r²SCAN+rVV10": "Cc, with a polar distortion", "PBEsol": "Cc, with a polar distortion", "LDA": "Cc, with a polar distortion"}, "a_b_c_A": {"r²SCAN+rVV10": [4.011, 4.029, 4.029], "PBEsol": [4.004, 4.03, 4.03], "LDA": [3.973, 3.981, 3.981]}, "angles_deg": {"r²SCAN+rVV10": [92.6, 92.9, 92.9], "PBEsol": [92.7, 93.0, 93.0], "LDA": [93.0, 93.1, 93.2]}, "volume_per_formula_unit_A3": {"r²SCAN+rVV10": 64.87, "PBEsol": 64.76, "LDA": 62.69}, "mean_polar_shift_of_Ti_along_a_b_c_A": {"r²SCAN+rVV10": [-0.171, 0.138, 0.139], "PBEsol": [-0.179, 0.147, 0.147], "LDA": [-0.167, 0.124, 0.125]}, "polarisation_of_the_ions'_shifts_by_formal_charges_uC_per_cm2": {"r²SCAN+rVV10": 38.2, "PBEsol": 42.1, "LDA": 38.7}, "mean_angle_at_the_anions_that_join_octahedra_deg": {"r²SCAN+rVV10": 167.0, "PBEsol": 165.5, "LDA": 166.5}, "as_a_film": {"normal_along_a_b_c": [0.58, 0.58, 0.58], "electrode's_a_A": {"r²SCAN+rVV10": [4.121], "PBEsol": [4.122], "LDA": [4.085]}, "strain_of_a_that_sets_the_plane_percent": {"r²SCAN+rVV10": [5.74], "PBEsol": [5.89], "LDA": [6.0]}, "mean_stress_in_the_plane_GPa": {"r²SCAN+rVV10": 14.2, "PBEsol": 13.2, "LDA": 15.5}, "energy_over_the_stress-free_cell_meV_per_formula_unit": {"r²SCAN+rVV10": 350.6, "PBEsol": 337.5, "LDA": 387.3}}, "what_explains_them_in_r²SCAN+rVV10": {"by_element": {"Sr": {"mean_bond_A": 2.78, "shortest_bond_A": 2.607, "coordination": 10.5, "largest_shift_A": 0.26, "mean_PBEsol_born_charge_along_a_b_c_e": [2.55, 2.57, 2.57]}, "Ti": {"mean_bond_A": 1.929, "shortest_bond_A": 1.84, "coordination": 4.6, "largest_shift_A": 0.26, "mean_PBEsol_born_charge_along_a_b_c_e": [5.6, 5.72, 5.72]}, "O": {"largest_shift_A": 0.16, "mean_PBEsol_born_charge_along_a_b_c_e": [-2.72, -2.76, -2.76]}}, "framework's_bonds": {"ideal": 24, "lost": 0, "new": 0}, "valence_edge": {"over_the_mean_potential_at_the_oxygen_cores_eV": 122.17, "elements'_shares": {"O": 0.98}}, "conduction_edge": {"over_the_mean_potential_at_the_oxygen_cores_eV": 125.03, "elements'_shares": {"Ti": 0.83, "O": 0.13}}}, "changes": {"from": "perovskite SrTiO₃, as a (111) film at 0% biaxial strain", "1000 over the static permittivity normal to the film": {"r²SCAN+rVV10": 27.7, "PBEsol": 24.1, "LDA": 26.2, "methods_agree_on_the_sign": "yes"}, "1000 over the mean static permittivity": {"r²SCAN+rVV10": 20.5, "PBEsol": 20.4, "LDA": 18.4, "methods_agree_on_the_sign": "yes", "note": "In r²SCAN+rVV10 this change is only an estimate, since a direction in the cell that it's compared with is too flat to resolve. With a force constant of 0.02 eV/Å² there, 1000 over that cell's permittivity is 1.5, but it could be from 0 to 2.5."}, "the permittivity between fields of ±1 MV/cm normal to the film": {"r²SCAN+rVV10": -269.4, "PBEsol": -307.0, "LDA": -225.9, "methods_agree_on_the_sign": "yes"}, "the gap, in eV": {"r²SCAN+rVV10": 0.46, "PBEsol": 0.46, "LDA": 0.36, "HSE06": 0.47, "dielectric-dependent hybrid": 0.74, "methods_agree_on_the_sign": "yes"}}, "r²SCAN+rVV10_structure": {"cell_A": [[3.897, 3.932, -0.189], [4.121, -4.121, 0.0], [0.224, 0.189, -8.053]], "fractional_positions": {"Sr": "0.9972 0.9757 0.4932; 0.9931 0.9796 0.9892; 0.4931 0.4796 0.4892; 0.4972 0.4757 0.9932", "Ti": "0.9993 0.4769 0.7400; 0.9981 0.4781 0.2388; 0.4981 0.9781 0.7388; 0.4993 0.9769 0.2400", "O": "0.9902 0.5010 0.5089; 0.0183 0.5237 0.0084; 0.2625 0.2793 0.7527; 0.5183 0.0237 0.5084; 0.2368 0.2545 0.2555; 0.4902 0.0010 0.0089; 0.2388 0.7791 0.7431; 0.2658 0.7520 0.2703; 0.7658 0.2520 0.7703; 0.7368 0.7545 0.7555; 0.7388 0.2791 0.2431; 0.7625 0.7793 0.2527"}}, "notes_on_the_results": {"doubts": ["In r²SCAN+rVV10, PBEsol and the LDA the cell is polar, so its permittivity may be a frozen ferroelectric's, and far from that at room temperature."]}, "run_times": ["a search with the learned potential PET-MAD, 3 runs (20 atoms): 73 to 157 s each on 16 vCPUs (AMD EPYC).", "PBEsol relaxation in VASP, 7 runs (20 atoms): 125 to 666 s each on 16 vCPUs (AMD EPYC).", "PBEsol forces on displaced atoms in VASP, 6 runs (20 atoms): 1,070 to 1,323 s each on 16 vCPUs (AMD EPYC).", "r²SCAN+rVV10 relaxation in VASP, 4 runs (20 atoms): 293 to 2,028 s each on 16 vCPUs (AMD EPYC).", "PBEsol permittivity and Born charges by perturbation theory in VASP, 3 runs (20 atoms): 711 to 1,308 s each on 16 vCPUs (AMD EPYC).", "r²SCAN+rVV10 forces on displaced atoms in VASP, 7 runs (20 atoms): 593 to 1,038 s each on 16 vCPUs (AMD EPYC).", "r²SCAN+rVV10 relaxation under constant forces in VASP, 2 runs (20 atoms): 882 to 1,031 s each on 16 vCPUs (AMD EPYC).", "r²SCAN+rVV10 levels on a fine mesh in VASP (20 atoms): 435 s on 16 vCPUs (AMD EPYC).", "PBEsol relaxation under constant forces in VASP, 2 runs (20 atoms): 208 to 209 s each on 16 vCPUs (Intel Xeon).", "PBEsol levels on a fine mesh in VASP, 3 runs (20 atoms): 176 to 244 s each on 16 vCPUs (AMD EPYC).", "LDA relaxation in VASP, 3 runs (20 atoms): 254 to 1,144 s each on 16 vCPUs (AMD EPYC).", "LDA forces on displaced atoms in VASP, 5 runs (20 atoms): 87 to 637 s each on 16 vCPUs (AMD EPYC, Intel Xeon).", "LDA permittivity and Born charges by perturbation theory in VASP (20 atoms): 620 s on 16 vCPUs (AMD EPYC).", "LDA relaxation under constant forces in VASP, 2 runs (20 atoms): 223 to 225 s each on 16 vCPUs (AMD EPYC).", "LDA levels on a fine mesh in VASP (20 atoms): 248 s on 16 vCPUs (AMD EPYC).", "HSE06 single point in VASP, 2 runs (20 atoms): 371 to 462 s each on 32 vCPUs (AMD EPYC).", "dielectric-dependent hybrid single point in VASP (20 atoms): 398 s on 32 vCPUs (AMD EPYC)."]}